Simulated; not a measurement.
{"formula": "Sn5O6", "space_group": "P2_1/c", "property": "electric field gradients and quadrupole couplings", "method": {"name": "r²SCAN+rVV10", "program": "dft", "known_error": "In our tests on 74 crystals, 83 quadrupole couplings of various elements lay typically 10% from the measured ones, and within 25% four times in five, though small ones can be far off."}, "notes": ["The gradients are for atoms at rest. Vzz is the tensor's principal value of largest size. A coupling is the size of eQVzz/h, for the isotope's tabulated quadrupole moment Q (Stone, IAEA, INDC(NDS)-0833, 2021). A site's number counts its element's sites in the structure's order.", "Spin–orbit coupling is left out, which can move the gradients at and beside Sn. In our tests it moved some heavy elements' by next to nothing, and Bi's in Bi₂Se₃ by over half.", "The remaining notes are on the crystal's structure and ground state.", "The gap in r²SCAN+rVV10 is typically 20 to 30% too narrow, by our tests."], "values": {"sites": {"Sn1": {"Vzz_1e21_V_per_m2": 6.37, "asymmetry": 0.6}, "Sn2": {"Vzz_1e21_V_per_m2": -26.8, "asymmetry": 0.37}, "Sn3": {"Vzz_1e21_V_per_m2": -28.0, "asymmetry": 0.41}, "O1": {"Vzz_1e21_V_per_m2": -9.04, "asymmetry": 0.24, "Vzz_axis": "at 89° to its shortest bond (to Sn)", "isotope": "17O", "quadrupole_coupling_size_MHz": 5.6, "highest_NQR_line_MHz": 1.66}, "O2": {"Vzz_1e21_V_per_m2": -8.42, "asymmetry": 0.17, "Vzz_axis": "at 88° to its shortest bond (to Sn)", "isotope": "17O", "quadrupole_coupling_size_MHz": 5.21, "highest_NQR_line_MHz": 1.55}, "O3": {"Vzz_1e21_V_per_m2": -7.04, "asymmetry": 0.1, "Vzz_axis": "at 90° to its shortest bond (to Sn)", "isotope": "17O", "quadrupole_coupling_size_MHz": 4.36, "highest_NQR_line_MHz": 1.3}}}, "structure": {"cell": {"a": 13.536, "b": 4.845, "c": 5.771, "beta": 91.93}, "sites": [["Sn", "2a", 0, 0, 0], ["Sn", "4e", 0.1954, 0.0015, 0.345], ["Sn", "4e", 0.4009, -0.0014, 0.8217], ["O", "4e", 0.0578, 0.1981, 0.2908], ["O", "4e", 0.1386, 0.6808, 0.5363], ["O", "4e", 0.4573, 0.1853, 0.1266]], "relaxed_in": "r²SCAN+rVV10", "starting_structure": "a calculated one from the Materials Project"}, "ground_state": {"method": "r²SCAN+rVV10", "program": "dft", "energy_above_hull_meV_per_atom": 38, "magnetic_order": "none"}, "notes_on_the_results": {"notes": ["By Löwdin's projections, O1's p orbital along the axis of Vzz holds 1.86 electrons, and the two across it 1.61 each on average; O2's p orbital along the axis of Vzz holds 1.85 electrons, and the two across it 1.60 each on average; O3's p orbital along the axis of Vzz holds 1.83 electrons, and the two across it 1.60 each on average. These counts move charge from anions to cations, so they compare only between sites with like neighbours, and to about 0.03 electron. In our tests such counts followed large changes of a gradient, but not always those of about 10%."]}, "run_times": {"this_property": ["r²SCAN+rVV10 single point with electric field gradients (22 atoms, 100 k-points): 11 s on 16 vCPUs (AMD EPYC).", "r²SCAN+rVV10 single point (22 atoms, 100 k-points): 15 s on 16 vCPUs (AMD EPYC).", "Together these used 6.9 vCPU-minutes."]}}